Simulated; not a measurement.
{"formula": "CsV2MoO8", "space_group": "P-1", "property": "relaxed structure and formation energy", "method": {"name": "r²SCAN+U (U = 1 eV on V and 2.7 eV on Mo)", "program": "dft", "known_error": "On oxides and halides with a U in our tests, it missed measured formation enthalpies by 0.03 eV per atom and volumes by 1% on average. Its competing phases and elements may have used any of our builds. Put on one zero, their energies agreed within 0.13 meV per atom in nine of ten, but about one magnetic run in fifty ended in another state."}, "notes": ["A learned potential took the relaxation's first steps, and DFT finished it. No distortion of lower symmetry was looked for, except any that an order of spins or orbitals brings, so the crystal may be unstable against one.", "The energies of the metals with a U, and of O₂, F₂ and Cl₂, each have a shift that is fitted to measured formation enthalpies.", "A label such as O1 counts that element's sites, in the structure's order.", "The formation energy is relative to bcc Cs, V's fitted energy, Mo's fitted energy and O₂'s fitted energy.", "Our list of phases has no other structure of this formula, so none was compared.", "Its gap is called direct or indirect in the zone of the magnetic cell, which is twice as large as the crystal's primitive cell and folds its bands.", "The gap in r²SCAN+U may be too narrow, but a U on Mo or W can also open a gap in a crystal that is really a metal.", "r²SCAN+U can choose the wrong magnetic order, or give one to a crystal that really has none.", "A U can give moments to a compound with one d electron that really has none, as it does the metal SrVO₃, and VO₂, whose ions really pair.", "With a U, an order of the d orbitals can distort a crystal far more than it really does."], "caution": "Some of these results are doubtful; see the notes after them.", "values": {"formation_energy_eV_per_atom": -2.272, "energy_above_hull_meV_per_atom": 19, "band_gap_eV": 1.04, "gap_is_direct": false, "least_direct_gap_eV": 1.12, "density_g_per_cm3": 3.48, "volume_Å3_per_atom": 18.25, "magnetic_order": "antiferromagnetic", "kind_of_order_is_decided_in_this_method": true, "net_moment_μB_per_formula_unit": 0.0, "dimensions_of_bonding": 3, "is_polar": false, "nearest_neighbours_Å": {"V–O": 1.62, "Mo–O": 1.89, "Cs–O": 3.21}, "neighbours": {"Cs": "10 O at 3.21 to 3.42 Å", "V": "4 O at 1.62 to 1.80 Å [VO₄ tetrahedron, uneven bonds]", "Mo": "6 O (2 at 1.89, 2 at 1.97 and 2 at 1.98 Å) [MoO₆ octahedron]", "O1": "1 V at 1.71 Å and 1 Mo at 1.97 Å (V–O–Mo 161°)", "O2 and O3": "1 V at 1.74 to 1.80 Å, 1 Mo at 1.89 to 1.98 Å (V–O–Mo 144°) and 1 Cs at 3.21 Å", "O4": "1 V at 1.62 Å and 3 Cs (1 at 3.23, 1 at 3.33 and 1 at 3.42 Å)"}, "shortest_distances_of_other_pairs_Å": {"V–Mo": 3.51, "Cs–V": 3.96}, "lowest_mixture_of_other_formulas": [{"formula": "Cs2V5O13", "space_group": "I4mm", "share_of_atoms": 0.417, "formation_energy_eV_per_atom": -2.421, "structure_is_from": "the Materials Project"}, {"formula": "CsMo3O9", "space_group": "P2_1", "share_of_atoms": 0.271, "formation_energy_eV_per_atom": -2.047, "structure_is_from": "our own calculations"}, {"formula": "CsV2O5", "space_group": "P2_1/c", "share_of_atoms": 0.167, "formation_energy_eV_per_atom": -2.47, "structure_is_from": "the Materials Project"}, {"formula": "VMoO5", "space_group": "P4/n", "share_of_atoms": 0.146, "formation_energy_eV_per_atom": -2.167, "structure_is_from": "our own calculations"}], "energy_above_that_mixture_meV_per_atom": 19}, "structure": {"cell": {"a": 5.395, "b": 5.426, "c": 8.459, "alpha": 86.92, "beta": 87.64, "gamma": 62.38}, "sites": [["Cs", "1a", 0, 0, 0], ["V", "2i", 0.3588, 0.3632, 0.3074], ["Mo", "1b", 0, 0, 0.5], ["O", "2i", 0.2001, 0.2124, 0.4282], ["O", "2i", 0.2183, 0.715, 0.3436], ["O", "2i", 0.2725, 0.8064, 0.6553], ["O", "2i", 0.314, 0.3332, 0.123]], "relaxed_in": "r²SCAN+U (U = 1 eV on V and 2.7 eV on Mo)", "before_relaxation": {"source": "a calculated one from the Alexandria database", "space_group": "P-3m1", "cell": {"a": 5.665, "c": 8.409}, "sites": [["Cs", "1a", 0, 0, 0], ["V", "2d", "1/3", "2/3", 0.2936], ["Mo", "1b", 0, 0, 0.5], ["O", "2d", "1/3", "2/3", 0.0971], ["O", "6i", 0.1622, 0.8378, 0.3622]]}}, "notes_on_the_results": {"notes": ["The hull is built from a list of measured and predicted phases of these elements, in the same method. Most of those were relaxed by a learned potential and then loosely by DFT, which in a few left the potential's cell as it was. Where a further search of such a phase's structure and magnetic order ended lower and lowers the hull, that result counts.", "The crystal's relaxation began in space group P-3m1 with 12 atoms in the primitive cell, and didn't keep that symmetry.", "Through its 4 O, V shares corners with 3 Mo. Through its 6 O, Mo shares corners with 6 V. That count leaves out Cs.", "Occupations of the d shells' natural orbitals, out of 1 for each spin, with U = 2.7 eV on Mo and 1 eV on V: V, majority 0.37, 0.35, 0.33, 0.31, 0.27 and minority 0.38, 0.34, 0.33, 0.31, 0.28; Mo, majority 0.92, 0.40, 0.36, 0.35, 0.32 and minority 0.38, 0.36, 0.29, 0.28, 0.21.", "The electrons with a U may settle in several states, and this is the lowest that a search found in this cell. The orbitals with a U have less symmetry than the starting structure, and the atoms were free to follow."]}, "run_times": {"relaxation_and_ground_state": ["The learned potential PET-OMat, first guess at the structure, which DFT may not use (12 atoms): 9 s on 4 vCPUs (AMD EPYC).", "r²SCAN+U single point, 2 runs (12 atoms, 48 k-points, spin-polarised): 30 to 42 s each on 4 vCPUs (Intel Xeon).", "r²SCAN+U search for the lowest filling of the orbitals, 4 runs (spin-polarised, light settings): from 32 s (24 atoms, 8 k-points) to 7.1 min (12 atoms, 18 k-points) on 4 vCPUs (Intel Xeon), summing to 16 min.", "r²SCAN+U single point, 14 runs: from 14 s (12 atoms, 84 k-points, light settings) to 71 s (12 atoms, 48 k-points, spin-polarised) on 4 vCPUs (Intel Xeon), summing to 6.8 min.", "r²SCAN+U single point, 33 runs (spin-polarised): from 10 s (12 atoms, 128 k-points, light settings) to 55 s (24 atoms, 64 k-points, light settings) on 16 vCPUs, summing to 13 min.", "r²SCAN+U relaxation, 18 runs: from 17 s (12 atoms, 108 k-points, 11 steps) to 2.4 min (12 atoms, 240 k-points, spin-polarised, 11 steps) on 16 vCPUs, summing to 17 min.", "r²SCAN+U single point with band energies, 3 runs (24 atoms, 90 k-points, spin-polarised): from 32 s (bands at 15 k-points) to 71 s (bands at 105 k-points) on 16 vCPUs (Intel Xeon), summing to 2.4 min.", "Together these used 10 vCPU-hours."]}}